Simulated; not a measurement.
{"formula": "CrTaO4", "space_group": "I4_1md", "property": "dielectric response", "method": {"name": "r²SCAN+U (U = 1 eV on Cr) finite displacements for the vibrations and the Born charges, by forces and Berry phases, and HSE06 perturbation theory for the electronic permittivity, at 0 K, in its magnetic order and averaged over that order's domains", "program": "dft", "known_error": "In our tests of this method on magnetic insulators in which HSE06 gave a value, most of them with a U, the electronic permittivity was typically 5% from the measured one (12 crystals, whose mean errors reached 10%), and the static one typically 7% (15, many measured at room temperature, whose mean errors reached 21%)."}, "notes": ["Perturbation theory here doesn't take r²SCAN with spin, so the electronic permittivity is HSE06's, on the same structure.", "The indices and the reflectance, at normal incidence, hold well below the gap and above the vibrations, and the polarisability is by Clausius and Mossotti's relation. A single permittivity is a mean over directions, and the single index and the reflectance follow from the mean electronic permittivity. The principal indices are listed lowest first, and the birefringence is their spread.", "Tensors have x along a and y in the plane of a and b, and a Born tensor is that of the atom at its site's listed position, with a row for each direction of the field. An element's sites are numbered in the structure's order.", "The listed frequencies are harmonic, at Γ and transverse, with each degenerate set given once. Stability away from Γ wasn't calculated.", "The static permittivity is for a cell that keeps its shape, so it leaves out any part from a piezoelectric strain.", "The values leave out spin–orbit coupling.", "The remaining notes are on the crystal's structure and ground state.", "In our tests on oxides, the gap in r²SCAN with a U missed measured ones by 0.5 eV on average, and was about as often too wide as too narrow.", "r²SCAN+U can choose the wrong magnetic order, or give one to a crystal that really has none."], "caution": "The crystal's structure or ground state is in some doubt; see the notes after the results.", "structure": {"cell": {"a": 6.583, "c": 6.034}, "sites": [["Cr", "4a", 0, 0, 0], ["Ta", "4a", 0, 0, 0.4897], ["O", "8b", 0, 0.1958, 0.7503], ["O", "8b", 0, 0.1982, 0.2559]], "relaxed_in": "r²SCAN+U (U = 1 eV on Cr)", "starting_structure": "a calculated one from the Materials Project"}, "values": {"static_permittivity": 26.5, "electronic_permittivity": 4.94, "ionic_permittivity": 21.6, "refractive_index": 2.22, "principal_refractive_indices": [2.186, 2.186, 2.297], "birefringence": 0.112, "reflectance_below_the_gap": 0.144, "electronic_polarisability_Å3_per_formula_unit": 8.86, "static_permittivity_tensor": [[29.9, 0, 0], [0, 29.9, 0], [0, 0, 19.8]], "electronic_permittivity_tensor": [[4.78, 0, 0], [0, 4.78, 0], [0, 0, 5.28]], "born_charges_e": [{"site": "Cr", "mean": 3.49, "tensor": [[4.05, 0, 0], [0, 2.41, 0], [0, 0, 4.0]]}, {"site": "Ta", "mean": 7.11, "tensor": [[7.55, 0, 0], [0, 6.36, 0], [0, 0, 7.43]]}, {"site": "O1", "mean": -2.91, "tensor": [[-1.19, 0, 0], [0, -4.52, -0.5], [0, -0.15, -3.01]]}, {"site": "O2", "mean": -2.39, "tensor": [[-1.1, 0, 0], [0, -3.37, 0.69], [0, 0.31, -2.7]]}], "infrared_active_frequencies_cm-1": [113, 188, 250, 318, 322, 339, 414, 446, 479, 505, 530, 630, 657, 783], "permittivity_that_each_adds": [4.94, 5.41, 1.6, 2.61, 0.04, 2.11, 2.14, 0.57, 0.01, 0.12, 1.43, 0.5, 0.02, 0.05], "other_optical_frequencies_cm-1": [141, 146, 290, 300, 353, 425, 458, 576, 675, 858], "highest_polar_longitudinal_frequency_cm-1": 817}, "measured": ["Measured on CrTaO4 (P42/mnm): static permittivity 9.7 (ceramic, at 4 GHz)."], "ground_state": {"method": "r²SCAN+U", "program": "dft", "energy_above_hull_meV_per_atom": 0, "magnetic_order": "antiferromagnetic"}, "notes_on_the_results": {"notes": ["Of the 21.6 that the ions add to the mean permittivity, 5.41 comes from the vibration at 188 cm⁻¹ (kinetic energy 57% Ta, 29% O and 14% Cr), 4.94 from that at 113 cm⁻¹ (49% Ta, 27% O and 24% Cr) and 2.61 from that at 318 cm⁻¹ (48% O, 36% Ta and 15% Cr). The polar vibrations' mean frequency, weighted by what each adds and taken over inverse squares, is 184 cm⁻¹.", "The lowest optical vibration's kinetic energy is 49% Ta, 27% O and 24% Cr, and the highest one's 100% O.", "For comparison, the crystal was relaxed again and calculated wholly in PBEsol, with a U of 2.8 eV on Cr. Its volume there is 0.5% smaller. Its gap on the k-mesh is then 2.27 eV. That gives a mean electronic permittivity of 6.07 and a static one of 27.5, with the lowest vibration at 106 cm⁻¹. That relaxation, and any run in PBEsol with phonons or Berry phases, count in this record's times, but not in its values.", "The remaining notes are on the crystal's structure and ground state.", "Only estimates put some other structures of this formula higher, so one may still be lower. They rest partly on a stored DFT result in the DFT code's r²SCAN+U+rVV10, shifted by a fit to the scale of the DFT code's r²SCAN+U, and partly on a structure that a learned potential relaxed, and DFT didn't."]}, "run_times": {"this_property": ["r²SCAN+U finite-difference Γ-point phonons with their ground state (24 atoms, 63 k-points, spin-polarised): 9.2 min on 16 vCPUs (AMD EPYC).", "r²SCAN+U single point with Berry-phase polarisation, 45 runs (24 atoms, 144 k-points, spin-polarised): 22 to 98 s each on 16 vCPUs, summing to 33 min.", "HSE06 single point (24 atoms, 18 k-points, spin-polarised): 29 s on 16 vCPUs (AMD EPYC).", "HSE06 DFPT permittivity and Born charges with their ground state (24 atoms, 18 k-points, further k-points of its own for the field's response, spin-polarised): 3.4 min on 32 vCPUs (AMD EPYC).", "PBEsol+U single point (24 atoms, 32 k-points, spin-polarised): 14 s on 4 vCPUs (AMD EPYC).", "PBEsol+U single point (24 atoms, 144 k-points, spin-polarised): 16 s on 16 vCPUs (AMD EPYC).", "PBEsol+U relaxation (24 atoms, 32 k-points, spin-polarised, 5 steps): 12 s on 16 vCPUs (AMD EPYC).", "PBEsol+U single point with band energies, 3 runs (24 atoms, 144 k-points, spin-polarised): from 26 s (bands at 17 k-points) to 42 s (bands at 88 k-points) on 16 vCPUs (AMD EPYC), summing to 94 s.", "PBEsol+U DFPT Γ-point phonons, permittivity and Born charges with their ground state (24 atoms, 63 k-points, further k-points of its own for the field's response, spin-polarised): 3.3 min on 16 vCPUs (AMD EPYC).", "Together these used 15 vCPU-hours."]}}